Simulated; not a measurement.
{"material": "VNi₂ on CdS(10-10)", "family": "metallic compounds on III–V and II–VI semiconductors", "design": {"semiconductor": "CdS", "face": "(10-10)", "contact": "VNi2"}, "name": "VNi₂ on CdS(10-10)", "semiconductor": "CdS", "semiconductor_face": "(10-10)", "contact": "VNi2", "contact_structure": "relaxed from COD 1523674", "contact_space_group": "Immm", "spin": "none, so any magnetic order is left out", "terminating_element": null, "segregated_element": null, "method": "Periodic cells of alternating semiconductor and contact, each with two interfaces and its own orientation of the contact, which takes the strain. The learned potential PET-MAD chose each cell's endings and arrangement. Our DFT code then relaxed all but the semiconductor's middle in r²SCAN (PAW, 480 eV). A barrier joins r²SCAN's Fermi level to the bulk's HSE06 band edges through the electrostatic potential in that middle, with spin–orbit coupling in the valence edge. It and the interface energy are means of the cell's two interfaces. The interface energy is against the bulk semiconductor and the strained contact, whose strain energy is the learned potential's, at the chemical potentials given, and against the pure element for any added atoms. A relaxation has settled once its forces are under 0.12 eV/Å and the next step promises under 0.03 eV, or once they are under 0.35 eV/Å and two steps have gained under 0.03 eV.", "check_against_measurements": {"summary": "This method failed its comparison with measurements on such contacts. Against 47 published barriers of cleanly laid contacts on III–V crystals, nearly all pure metals and two on an antimony-covered face, it was 0.30 eV off (root mean square), and 0.19 eV too low on average. The difference between two contacts on one crystal was 0.22 eV off, which is worse than the 0.17 eV of predicting none, though the difference between two semiconductors under one metal did beat that. These compounds, the ordered alloys and interface energies are unchecked. So these values are this method's, and aren't known to be a real contact's.", "properties": {}}, "notes": ["every interface is clean and at 0 K; the search lets the outer 3 to 4 Å of each crystal mix, which for a reactive metal can take up most or all of the contact, as that may be only 11 Å thick", "the search is short and can miss the lowest arrangement, and the barriers have no image lowering or band bending", "the k-mesh is shifted to leave out the zone's centre, so states at a band's very edge aren't sampled; a negative barrier means that the Fermi level lies in the band, and its size is rough", "VASP supplied the band edges' small steps from the k-mesh to the true extrema, and the spin–orbit shift", "the comparison with measurements above has no II–VI crystal; in a separate one, electron barriers on ZnS, ZnTe and CdTe were nearly 0.4 eV too low"], "caution": "Some of these results are doubtful; see the notes after them.", "electron_barrier_eV": 0.09, "hole_barrier_eV": 2.08, "hse06_band_gap_eV": 2.16, "interface_energy_J_per_m2": 0.89, "values_are": "means over the cells", "cells_without_a_result": 0, "barrier_standard_error_eV": 0.1, "barrier_standard_error_is": "from these cells' scatter", "chemical_potentials_against_the_elements_eV": {"Cd": -0.81, "S": -0.81, "V": -0.34, "Ni": -0.17}, "cells": [{"contact_face": "(101)", "contact_strains_percent": [5.1, -4.1], "area_angstrom2": 56.5, "formula": "Cd25Ni39S32V20", "electron_barrier_eV": 0.27, "hole_barrier_eV": 1.89, "interface_energy_J_per_m2": 0.67, "depth_of_the_deepest_atom_whose_bonding_differs_from_the_bulks_angstrom": 4.0, "k_mesh": [4, 4, 1], "largest_force_eV_per_angstrom": 0.091, "relaxation_settled": true, "thickest_mixed_layer_angstrom": 1.0, "contact_atoms": 59, "contact_atoms_over_3.6_angstrom_from_the_semiconductors": 31, "structure_from_the_learned_potential": {"lattice_angstrom": [[0.0, 6.778, 0.0], [-8.341, 0.0, 0.0], [-0.219, -1.604, 37.22]], "species": ["Ni", "Ni", "Ni", "Ni", "Ni", "Ni", "Ni", "Ni", "V", "V", "V", "V", "Ni", "Ni", "Ni", "Ni", "S", "Ni", "Ni", "S", "S", "Ni", "S", "S", "Cd", "Cd", "Cd", "S", "Cd", "S", "S", "S", "Cd", "Cd", "Cd", "S", "Cd", "S", "Cd", "S", "Cd", "S", "Cd", "S", "Cd", "S", "Cd", "S", "Cd", "S", "Cd", "S", "Cd", "S", "Cd", "S", "Cd", "S", "Cd", "S", "Cd", "S", "Cd", "S", "Cd", "S", "Cd", "S", "Cd", "S", "Cd", "S", "S", "S", "S", "V", "S", "V", "V", "V", "Ni", "Ni", "Ni", "Ni", "Ni", "Ni", "Ni", "Ni", "V", "V", "V", "V", "Ni", "Ni", "Ni", "Ni", "Ni", "Ni", "Ni", "Ni", "V", "V", "V", "V", "Ni", "Ni", "Ni", "Ni", "Ni", "Ni", "Ni", "Ni", "V", "V", "V", "V"], "cartesian_positions_angstrom": [[-4.932, 3.624, -17.136], [-4.926, 0.206, -17.138], [-0.758, 1.919, -17.07], [-0.735, 5.304, -17.027], [-6.593, 5.301, -16.382], [-6.698, 1.909, -16.372], [-2.486, 0.197, -16.366], [-2.491, 3.649, -16.276], [-4.146, 1.944, -15.659], [-4.197, 5.265, -15.462], [-0.021, 0.18, -15.39], [-0.065, 3.662, -15.334], [-1.706, 1.952, -14.814], [-5.814, 0.296, -14.784], [-5.831, 3.487, -14.77], [-1.883, 5.314, -14.684], [-6.966, 5.286, -14.2], [-3.457, 0.324, -13.973], [-3.46, 3.552, -13.841], [-1.312, 0.296, -13.467], [-5.028, 1.838, -13.469], [-1.046, 3.6, -13.264], [-3.99, 4.273, -11.672], [-0.024, 4.126, -11.412], [-4.171, 6.755, -11.335], [-0.108, 6.646, -11.102], [-6.09, 3.394, -10.444], [-6.293, 0.825, -10.246], [-2.118, 3.423, -10.14], [-2.177, 0.877, -10.056], [-6.237, 4.2, -7.97], [-2.087, 4.241, -7.756], [-6.267, 6.753, -7.823], [-2.117, 6.791, -7.668], [-8.284, 3.415, -6.636], [-8.32, 0.852, -6.608], [-4.216, 3.42, -6.619], [-4.234, 0.861, -6.593], [-4.17, 0.003, -4.214], [-4.17, 4.226, -4.214], [-8.341, 0.003, -4.214], [-8.341, 4.226, -4.214], [-6.256, 3.392, -3.01], [-6.256, 0.837, -3.01], [-2.085, 3.392, -3.01], [-2.085, 0.837, -3.01], [-2.085, 0.003, -0.602], [-2.085, 4.226, -0.602], [-6.256, 0.003, -0.602], [-6.256, 4.226, -0.602], [-4.17, 3.392, 0.602], [-4.17, 0.837, 0.602], [-8.341, 3.392, 0.602], [-8.341, 0.837, 0.602], [-8.341, 0.003, 3.01], [-8.341, 4.226, 3.01], [-4.17, 0.003, 3.01], [-4.17, 4.226, 3.01], [-2.085, 3.392, 4.214], [-2.085, 0.837, 4.214], [-6.256, 3.392, 4.214], [-6.256, 0.837, 4.214], [-6.367, 0.011, 6.609], [-6.26, 4.218, 6.629], [-1.894, -0.008, 6.612], [-2.116, 4.201, 6.673], [-8.345, 3.066, 7.366], [-4.129, 0.798, 7.565], [-4.195, 3.329, 7.854], [-8.301, 0.721, 8.025], [-4.346, 0.252, 9.948], [-4.902, 3.694, 10.311], [-2.115, 5.43, 10.885], [-2.123, 1.978, 10.9], [-7.393, 2.004, 11.699], [-4.943, 2.103, 12.016], [-7.394, 5.401, 11.691], [-0.823, 3.701, 11.914], [-0.809, 0.313, 11.929], [-4.945, 5.293, 12.0], [-6.632, 0.309, 12.967], [-6.681, 3.707, 13.016], [-2.605, 5.384, 12.97], [-2.607, 2.017, 12.982], [-4.253, 0.305, 13.662], [-8.397, 2.0, 13.754], [-4.255, 3.706, 13.708], [-8.397, 5.401, 13.753], [-5.855, 5.408, 14.576], [-1.709, 0.309, 14.448], [-1.692, 3.701, 14.437], [-5.85, 1.99, 14.559], [-3.389, 5.401, 15.305], [-7.575, 0.313, 15.34], [-7.576, 3.699, 15.353], [-3.392, 1.998, 15.306], [-5.061, 0.312, 16.131], [-0.935, 2.006, 16.095], [-5.08, 3.699, 16.118], [-0.928, 5.395, 16.096], [-2.588, 0.311, 16.939], [-6.762, 2.0, 16.902], [-2.587, 3.699, 16.898], [-6.771, 5.398, 16.916], [-8.46, 0.322, 17.729], [-4.262, 2.027, 17.702], [-8.445, 3.689, 17.725], [-4.267, 5.373, 17.701], [-5.95, 0.315, 18.496], [-1.784, 2.039, 18.526], [-5.978, 3.695, 18.491], [-1.766, 5.365, 18.502], [-3.434, 0.309, 19.233], [-7.66, 1.988, 19.314], [-3.479, 3.702, 19.301], [-7.652, 5.403, 19.289]]}, "structure_relaxed_in_r2scan": {"lattice_angstrom": [[0.0, 6.778, 0.0], [-8.341, 0.0, 0.0], [-0.209, -1.607, 37.236]], "species": ["Ni", "Ni", "Ni", "Ni", "Ni", "Ni", "Ni", "Ni", "V", "V", "V", "V", "Ni", "Ni", "Ni", "Ni", "S", "Ni", "Ni", "S", "S", "Ni", "S", "S", "Cd", "Cd", "Cd", "S", "Cd", "S", "S", "S", "Cd", "Cd", "Cd", "S", "Cd", "S", "Cd", "S", "Cd", "S", "Cd", "S", "Cd", "S", "Cd", "S", "Cd", "S", "Cd", "S", "Cd", "S", "Cd", "S", "Cd", "S", "Cd", "S", "Cd", "S", "Cd", "S", "Cd", "S", "Cd", "S", "Cd", "S", "Cd", "S", "S", "S", "S", "V", "S", "V", "V", "V", "Ni", "Ni", "Ni", "Ni", "Ni", "Ni", "Ni", "Ni", "V", "V", "V", "V", "Ni", "Ni", "Ni", "Ni", "Ni", "Ni", "Ni", "Ni", "V", "V", "V", "V", "Ni", "Ni", "Ni", "Ni", "Ni", "Ni", "Ni", "Ni", "V", "V", "V", "V"], "cartesian_positions_angstrom": [[-4.932, 3.64, -17.159], [-4.927, 0.196, -17.169], [-0.774, 1.933, -17.093], [-0.737, 5.295, -17.03], [-6.589, 5.298, -16.419], [-6.73, 1.918, -16.368], [-2.495, 0.184, -16.373], [-2.516, 3.671, -16.295], [-4.14, 1.941, -15.695], [-4.21, 5.265, -15.435], [-0.022, 0.154, -15.417], [-0.06, 3.649, -15.34], [-1.713, 1.972, -14.821], [-5.805, 0.327, -14.786], [-5.853, 3.463, -14.769], [-1.93, 5.328, -14.661], [-6.959, 5.298, -14.244], [-3.446, 0.345, -13.98], [-3.479, 3.534, -13.847], [-1.297, 0.344, -13.466], [-5.01, 1.86, -13.47], [-1.058, 3.623, -13.257], [-3.987, 4.248, -11.628], [-0.004, 4.14, -11.397], [-4.145, 6.742, -11.364], [-0.115, 6.67, -11.136], [-6.092, 3.374, -10.458], [-6.284, 0.81, -10.247], [-2.096, 3.43, -10.133], [-2.177, 0.882, -10.034], [-6.232, 4.193, -7.961], [-2.08, 4.243, -7.734], [-6.264, 6.743, -7.84], [-2.117, 6.787, -7.67], [-8.275, 3.405, -6.643], [-8.314, 0.846, -6.603], [-4.213, 3.41, -6.627], [-4.237, 0.856, -6.585], [-4.17, 0.003, -4.214], [-4.17, 4.226, -4.214], [-8.341, 0.003, -4.214], [-8.341, 4.226, -4.214], [-6.256, 3.392, -3.01], [-6.256, 0.837, -3.01], [-2.085, 3.392, -3.01], [-2.085, 0.837, -3.01], [-2.085, 0.003, -0.602], [-2.085, 4.226, -0.602], [-6.256, 0.003, -0.602], [-6.256, 4.226, -0.602], [-4.17, 3.392, 0.602], [-4.17, 0.837, 0.602], [-8.341, 3.392, 0.602], [-8.341, 0.837, 0.602], [-8.341, 0.003, 3.01], [-8.341, 4.226, 3.01], [-4.17, 0.003, 3.01], [-4.17, 4.226, 3.01], [-2.085, 3.392, 4.214], [-2.085, 0.837, 4.214], [-6.256, 3.392, 4.214], [-6.256, 0.837, 4.214], [-6.38, -0.002, 6.617], [-6.257, 4.214, 6.62], [-1.908, -0.003, 6.641], [-2.086, 4.204, 6.658], [-8.33, 3.072, 7.419], [-4.146, 0.807, 7.534], [-4.162, 3.332, 7.846], [-8.306, 0.715, 8.044], [-4.406, 0.245, 9.947], [-4.897, 3.704, 10.266], [-2.137, 5.427, 10.865], [-2.16, 1.983, 10.883], [-7.402, 2.014, 11.703], [-4.905, 2.145, 12.004], [-7.404, 5.395, 11.68], [-0.858, 3.7, 11.946], [-0.838, 0.316, 11.956], [-4.911, 5.254, 11.99], [-6.636, 0.305, 12.941], [-6.682, 3.713, 13.015], [-2.599, 5.381, 12.969], [-2.604, 2.022, 12.986], [-4.267, 0.301, 13.66], [-8.412, 1.999, 13.768], [-4.238, 3.71, 13.751], [-8.413, 5.407, 13.761], [-5.862, 5.422, 14.548], [-1.712, 0.311, 14.483], [-1.689, 3.704, 14.479], [-5.853, 1.987, 14.517], [-3.386, 5.416, 15.311], [-7.559, 0.315, 15.343], [-7.556, 3.702, 15.351], [-3.394, 1.988, 15.313], [-5.072, 0.318, 16.128], [-0.924, 2.005, 16.111], [-5.091, 3.701, 16.116], [-0.916, 5.4, 16.11], [-2.588, 0.313, 16.95], [-6.76, 2.002, 16.902], [-2.577, 3.705, 16.88], [-6.769, 5.4, 16.923], [-8.456, 0.322, 17.734], [-4.259, 2.037, 17.7], [-8.439, 3.69, 17.723], [-4.264, 5.368, 17.701], [-5.95, 0.319, 18.504], [-1.781, 2.044, 18.525], [-5.986, 3.692, 18.48], [-1.761, 5.358, 18.515], [-3.431, 0.319, 19.235], [-7.662, 1.991, 19.323], [-3.475, 3.71, 19.303], [-7.661, 5.406, 19.311]]}}, {"contact_face": "(013)", "contact_strains_percent": [6.0, -1.6], "area_angstrom2": 84.8, "formula": "Cd34Ni68S42V37", "electron_barrier_eV": 0.25, "hole_barrier_eV": 1.92, "interface_energy_J_per_m2": 0.61, "rough_electron_barriers_at_the_semiconductors_upper_and_lower_faces_from_the_field_in_its_middle_eV": [-0.1, 0.6], "depth_of_the_deepest_atom_whose_bonding_differs_from_the_bulks_angstrom": 3.7, "k_mesh": [4, 4, 1], "largest_force_eV_per_angstrom": 0.081, "relaxation_settled": true, "thickest_mixed_layer_angstrom": 0.3, "contact_atoms": 105, "contact_atoms_over_3.6_angstrom_from_the_semiconductors": 72, "structure_from_the_learned_potential": {"lattice_angstrom": [[4.17, 6.778, 0.0], [-8.341, 6.778, 0.0], [-2.03, 1.469, 35.916]], "species": ["V", "Ni", "V", "V", "Ni", "Ni", "Ni", "V", "Ni", "Ni", "Ni", "Ni", "Ni", "Ni", "V", "Ni", "Ni", "Ni", "Ni", "Ni", "Ni", "V", "Ni", "V", "V", "V", "V", "Ni", "Cd", "V", "S", "S", "S", "S", "S", "S", "Cd", "S", "S", "Cd", "Cd", "Cd", "S", "Cd", "S", "Cd", "S", "Cd", "S", "Cd", "S", "Cd", "S", "Cd", "S", "Cd", "S", "Cd", "S", "Cd", "S", "Cd", "S", "Cd", "S", "Cd", "S", "Cd", "S", "Cd", "S", "Cd", "S", "Cd", "S", "Cd", "S", "Cd", "S", "Cd", "S", "Cd", "S", "Cd", "S", "Cd", "S", "Cd", "S", "Cd", "S", "S", "S", "Cd", "Cd", "S", "Cd", "Cd", "Cd", "S", "V", "S", "S", "S", "S", "S", "V", "Ni", "V", "V", "V", "Ni", "V", "Ni", "Ni", "Ni", "Ni", "Ni", "Ni", "Ni", "Ni", "Ni", "Ni", "Ni", "Ni", "Ni", "V", "Ni", "V", "Ni", "V", "Ni", "V", "V", "Ni", "Ni", "Ni", "Ni", "Ni", "Ni", "Ni", "V", "V", "V", "V", "V", "Ni", "Ni", "Ni", "Ni", "Ni", "Ni", "Ni", "Ni", "Ni", "Ni", "V", "V", "V", "V", "V", "Ni", "Ni", "Ni", "Ni", "Ni", "Ni", "Ni", "Ni", "Ni", "Ni", "V", "V", "V", "V", "V", "Ni", "Ni", "Ni", "Ni", "Ni"], "cartesian_positions_angstrom": [[-1.267, 3.616, -13.875], [0.108, 5.82, -13.847], [1.252, 3.511, -13.808], [-2.101, 10.38, -13.801], [-4.888, 5.826, -13.739], [-3.468, 8.085, -13.757], [-3.236, 12.67, -13.735], [-4.562, 10.328, -13.758], [-0.14, 1.362, -13.764], [-2.4, 5.799, -13.736], [1.539, 8.05, -13.753], [-0.93, 8.095, -13.734], [-5.98, 8.054, -13.722], [2.623, 5.778, -13.711], [-3.755, 3.513, -13.688], [-0.02, 4.308, -11.939], [-2.204, 8.983, -11.857], [-1.458, 2.403, -11.869], [-4.973, 4.303, -11.804], [-3.41, 11.185, -11.799], [-4.68, 8.884, -11.774], [1.163, 6.587, -11.817], [0.99, 2.078, -11.762], [3.638, 6.818, -11.774], [-1.256, 6.639, -11.778], [-3.618, 6.653, -11.726], [-6.2, 6.585, -11.652], [0.289, 8.867, -11.643], [2.426, 4.248, -10.76], [-2.283, 4.359, -10.676], [1.971, 7.981, -10.193], [-5.991, 8.333, -10.142], [-0.192, 5.421, -10.114], [-3.63, 12.564, -10.054], [-2.361, 7.713, -10.041], [-4.332, 5.302, -10.014], [-2.195, 10.236, -9.607], [-2.113, 4.087, -8.049], [2.128, 4.304, -7.987], [-6.297, 6.739, -7.76], [2.159, 6.805, -7.736], [-2.117, 6.593, -7.631], [-2.101, 10.993, -7.306], [-4.028, 3.32, -6.582], [-0.004, 7.554, -6.641], [-4.372, 10.136, -6.578], [-4.202, 7.593, -6.623], [0.044, 3.539, -6.731], [0.024, 0.963, -6.599], [0.0, 6.781, -4.214], [0.0, 4.226, -4.214], [-4.17, 6.781, -4.214], [-4.17, 4.226, -4.214], [0.0, 0.003, -4.214], [-4.17, 11.004, -4.214], [-2.085, 3.392, -3.01], [2.085, 7.615, -3.01], [-2.085, 10.169, -3.01], [-2.085, 7.615, -3.01], [2.085, 3.392, -3.01], [-6.256, 7.615, -3.01], [2.085, 6.781, -0.602], [2.085, 4.226, -0.602], [-2.085, 6.781, -0.602], [-2.085, 4.226, -0.602], [-6.256, 6.781, -0.602], [-2.085, 11.004, -0.602], [0.0, 3.392, 0.602], [0.0, 0.837, 0.602], [-4.17, 3.392, 0.602], [0.0, 7.615, 0.602], [-4.17, 10.169, 0.602], [-4.17, 7.615, 0.602], [0.0, 0.003, 3.01], [-4.17, 11.004, 3.01], [0.0, 6.781, 3.01], [0.0, 4.226, 3.01], [-4.17, 6.781, 3.01], [-4.17, 4.226, 3.01], [2.085, 3.392, 4.214], [-6.256, 7.615, 4.214], [-2.085, 3.392, 4.214], [2.085, 7.615, 4.214], [-2.085, 10.169, 4.214], [-2.085, 7.615, 4.214], [-6.344, 6.737, 6.578], [-2.066, 10.984, 6.659], [2.083, 6.709, 6.561], [2.147, 4.172, 6.67], [-2.132, 6.701, 6.544], [-2.047, 4.17, 6.69], [-4.219, 7.63, 7.624], [-0.032, 7.605, 7.659], [0.062, 3.351, 7.846], [-4.161, 3.37, 7.846], [-0.06, 0.778, 7.841], [-4.101, 10.188, 7.954], [-4.074, 6.859, 9.947], [0.152, 6.994, 10.008], [-4.005, 11.767, 10.218], [-0.258, 0.46, 10.224], [-1.793, 2.222, 10.262], [0.662, 4.327, 10.306], [-4.252, 4.245, 10.343], [-2.533, 9.038, 10.385], [-6.504, 8.214, 10.496], [1.933, 3.297, 12.015], [-6.719, 5.572, 12.034], [-3.85, 10.113, 12.037], [-0.598, 3.318, 12.041], [-3.018, 3.266, 12.082], [3.298, 5.604, 12.09], [-1.37, 10.08, 12.087], [2.21, 7.753, 12.091], [0.811, 5.608, 12.124], [-1.657, 5.594, 12.164], [-2.764, 7.776, 12.153], [-4.152, 5.551, 12.17], [-5.226, 7.792, 12.178], [0.565, 1.065, 12.269], [-0.317, 7.826, 12.295], [-2.678, 10.882, 14.062], [-5.182, 10.881, 14.068], [-4.043, 8.656, 14.091], [-0.724, 1.861, 14.109], [0.672, 4.089, 14.077], [-5.463, 6.356, 14.117], [0.976, 8.647, 14.122], [2.06, 6.366, 14.129], [-1.838, 4.086, 14.097], [-2.954, 6.37, 14.142], [-6.52, 8.672, 14.141], [-3.787, 13.126, 14.157], [-0.438, 6.365, 14.152], [-1.563, 8.657, 14.144], [-4.329, 4.087, 14.132], [1.899, 4.902, 16.104], [-3.944, 11.678, 16.105], [-0.597, 4.901, 16.103], [-3.102, 4.909, 16.119], [-5.615, 4.91, 16.098], [-1.984, 2.651, 16.134], [0.52, 2.645, 16.11], [-0.315, 9.425, 16.136], [-2.818, 9.435, 16.124], [-5.307, 9.434, 16.136], [-6.705, 7.162, 16.144], [-4.211, 7.165, 16.131], [3.303, 7.163, 16.146], [0.802, 7.159, 16.149], [-1.703, 7.16, 16.147], [2.032, 7.967, 18.14], [0.365, 1.199, 18.134], [-0.47, 7.966, 18.133], [-2.978, 7.98, 18.114], [-5.472, 7.963, 18.143], [-1.864, 5.7, 18.118], [0.645, 5.691, 18.136], [-4.386, 5.694, 18.12], [-6.881, 5.703, 18.14], [3.136, 5.699, 18.134], [1.753, 3.424, 18.14], [-4.083, 10.215, 18.152], [-0.744, 3.435, 18.136], [-3.257, 3.426, 18.149], [-1.588, 10.216, 18.135], [-2.017, 4.248, 20.108], [0.49, 4.221, 20.137], [-4.533, 4.224, 20.129], [-2.846, 11.03, 20.147], [-5.359, 11.018, 20.128], [-1.742, 8.757, 20.126], [0.756, 8.723, 20.161], [-4.229, 8.75, 20.163], [-6.738, 8.735, 20.163], [-0.906, 1.982, 20.156], [1.876, 6.484, 20.172], [-3.971, 13.288, 20.158], [-0.626, 6.467, 20.147], [-3.148, 6.502, 20.097], [-5.642, 6.463, 20.18]]}, "structure_relaxed_in_r2scan": {"lattice_angstrom": [[4.17, 6.778, 0.0], [-8.341, 6.778, 0.0], [-2.055, 1.475, 35.963]], "species": ["V", "Ni", "V", "V", "Ni", "Ni", "Ni", "V", "Ni", "Ni", "Ni", "Ni", "Ni", "Ni", "V", "Ni", "Ni", "Ni", "Ni", "Ni", "Ni", "V", "Ni", "V", "V", "V", "V", "Ni", "Cd", "V", "S", "S", "S", "S", "S", "S", "Cd", "S", "S", "Cd", "Cd", "Cd", "S", "Cd", "S", "Cd", "S", "Cd", "S", "Cd", "S", "Cd", "S", "Cd", "S", "Cd", "S", "Cd", "S", "Cd", "S", "Cd", "S", "Cd", "S", "Cd", "S", "Cd", "S", "Cd", "S", "Cd", "S", "Cd", "S", "Cd", "S", "Cd", "S", "Cd", "S", "Cd", "S", "Cd", "S", "Cd", "S", "Cd", "S", "Cd", "S", "S", "S", "Cd", "Cd", "S", "Cd", "Cd", "Cd", "S", "V", "S", "S", "S", "S", "S", "V", "Ni", "V", "V", "V", "Ni", "V", "Ni", "Ni", "Ni", "Ni", "Ni", "Ni", "Ni", "Ni", "Ni", "Ni", "Ni", "Ni", "Ni", "V", "Ni", "V", "Ni", "V", "Ni", "V", "V", "Ni", "Ni", "Ni", "Ni", "Ni", "Ni", "Ni", "V", "V", "V", "V", "V", "Ni", "Ni", "Ni", "Ni", "Ni", "Ni", "Ni", "Ni", "Ni", "Ni", "V", "V", "V", "V", "V", "Ni", "Ni", "Ni", "Ni", "Ni", "Ni", "Ni", "Ni", "Ni", "Ni", "V", "V", "V", "V", "V", "Ni", "Ni", "Ni", "Ni", "Ni"], "cartesian_positions_angstrom": [[-1.271, 3.621, -13.865], [0.114, 5.836, -13.872], [1.262, 3.515, -13.798], [-2.077, 10.405, -13.801], [-4.886, 5.845, -13.765], [-3.462, 8.075, -13.774], [-3.255, 12.681, -13.756], [-4.545, 10.314, -13.763], [-0.137, 1.364, -13.774], [-2.401, 5.801, -13.75], [1.526, 8.024, -13.766], [-0.943, 8.085, -13.755], [-5.981, 8.04, -13.725], [2.63, 5.773, -13.718], [-3.74, 3.522, -13.695], [-0.019, 4.306, -11.936], [-2.194, 9.019, -11.873], [-1.481, 2.359, -11.898], [-4.972, 4.31, -11.812], [-3.396, 11.198, -11.801], [-4.689, 8.885, -11.783], [1.149, 6.592, -11.817], [1.005, 2.091, -11.774], [3.698, 6.833, -11.764], [-1.271, 6.647, -11.764], [-3.614, 6.661, -11.74], [-6.182, 6.587, -11.62], [0.289, 8.879, -11.687], [2.428, 4.243, -10.801], [-2.296, 4.39, -10.746], [2.042, 7.914, -10.192], [-6.004, 8.332, -10.134], [-0.201, 5.441, -10.112], [-3.653, 12.571, -10.028], [-2.386, 7.726, -10.03], [-4.336, 5.34, -10.022], [-2.175, 10.252, -9.622], [-2.118, 4.085, -8.042], [2.133, 4.295, -7.968], [-6.308, 6.745, -7.786], [2.153, 6.799, -7.752], [-2.121, 6.59, -7.658], [-2.101, 10.996, -7.3], [-4.028, 3.312, -6.591], [-0.009, 7.55, -6.627], [-4.361, 10.121, -6.587], [-4.21, 7.585, -6.61], [0.039, 3.525, -6.756], [0.018, 0.956, -6.583], [0.0, 6.781, -4.214], [0.0, 4.226, -4.214], [-4.17, 6.781, -4.214], [-4.17, 4.226, -4.214], [0.0, 0.003, -4.214], [-4.17, 11.004, -4.214], [-2.085, 3.392, -3.01], [2.085, 7.615, -3.01], [-2.085, 10.169, -3.01], [-2.085, 7.615, -3.01], [2.085, 3.392, -3.01], [-6.256, 7.615, -3.01], [2.085, 6.781, -0.602], [2.085, 4.226, -0.602], [-2.085, 6.781, -0.602], [-2.085, 4.226, -0.602], [-6.256, 6.781, -0.602], [-2.085, 11.004, -0.602], [0.0, 3.392, 0.602], [0.0, 0.837, 0.602], [-4.17, 3.392, 0.602], [0.0, 7.615, 0.602], [-4.17, 10.169, 0.602], [-4.17, 7.615, 0.602], [0.0, 0.003, 3.01], [-4.17, 11.004, 3.01], [0.0, 6.781, 3.01], [0.0, 4.226, 3.01], [-4.17, 6.781, 3.01], [-4.17, 4.226, 3.01], [2.085, 3.392, 4.214], [-6.256, 7.615, 4.214], [-2.085, 3.392, 4.214], [2.085, 7.615, 4.214], [-2.085, 10.169, 4.214], [-2.085, 7.615, 4.214], [-6.339, 6.722, 6.589], [-2.056, 10.973, 6.644], [2.088, 6.704, 6.578], [2.167, 4.174, 6.658], [-2.135, 6.708, 6.549], [-2.041, 4.181, 6.677], [-4.221, 7.632, 7.616], [-0.036, 7.597, 7.665], [0.071, 3.355, 7.854], [-4.147, 3.366, 7.859], [-0.049, 0.797, 7.81], [-4.085, 10.204, 7.995], [-4.014, 6.846, 9.95], [-0.094, 6.917, 10.015], [-4.013, 11.801, 10.224], [-0.266, 0.499, 10.233], [-1.802, 2.215, 10.276], [0.659, 4.308, 10.275], [-4.237, 4.197, 10.333], [-2.552, 9.105, 10.329], [-6.466, 8.239, 10.501], [1.937, 3.295, 12.008], [-6.733, 5.553, 12.03], [-3.799, 10.124, 12.023], [-0.577, 3.291, 12.022], [-3.003, 3.262, 12.089], [3.287, 5.598, 12.092], [-1.351, 10.035, 12.064], [2.208, 7.728, 12.098], [0.813, 5.598, 12.093], [-1.65, 5.574, 12.14], [-2.715, 7.766, 12.106], [-4.159, 5.535, 12.131], [-5.187, 7.782, 12.152], [0.602, 1.052, 12.254], [-0.274, 7.789, 12.3], [-2.67, 10.885, 14.065], [-5.177, 10.865, 14.076], [-4.032, 8.668, 14.066], [-0.704, 1.866, 14.096], [0.669, 4.085, 14.084], [-5.467, 6.357, 14.088], [0.988, 8.662, 14.124], [2.046, 6.361, 14.121], [-1.825, 4.085, 14.107], [-2.949, 6.366, 14.104], [-6.496, 8.681, 14.129], [-3.798, 13.119, 14.14], [-0.444, 6.355, 14.149], [-1.564, 8.654, 14.122], [-4.316, 4.085, 14.132], [1.904, 4.912, 16.103], [-3.931, 11.7, 16.106], [-0.586, 4.917, 16.112], [-3.093, 4.92, 16.12], [-5.6, 4.933, 16.093], [-1.987, 2.656, 16.139], [0.527, 2.651, 16.109], [-0.32, 9.431, 16.137], [-2.808, 9.44, 16.116], [-5.295, 9.439, 16.14], [-6.714, 7.16, 16.144], [-4.223, 7.16, 16.123], [3.296, 7.16, 16.15], [0.797, 7.151, 16.163], [-1.713, 7.149, 16.149], [2.034, 7.981, 18.152], [0.365, 1.217, 18.138], [-0.474, 7.98, 18.148], [-2.98, 7.994, 18.111], [-5.472, 7.973, 18.155], [-1.871, 5.712, 18.136], [0.638, 5.699, 18.155], [-4.388, 5.689, 18.126], [-6.887, 5.717, 18.154], [3.132, 5.705, 18.146], [1.745, 3.423, 18.158], [-4.093, 10.208, 18.168], [-0.752, 3.434, 18.154], [-3.264, 3.414, 18.172], [-1.6, 10.223, 18.145], [-2.028, 4.268, 20.138], [0.485, 4.241, 20.163], [-4.543, 4.236, 20.147], [-2.852, 11.048, 20.163], [-5.361, 11.027, 20.15], [-1.757, 8.766, 20.143], [0.748, 8.727, 20.2], [-4.236, 8.754, 20.19], [-6.75, 8.749, 20.187], [-0.916, 2.002, 20.179], [1.849, 6.469, 20.202], [-3.995, 13.298, 20.177], [-0.648, 6.467, 20.184], [-3.174, 6.499, 20.126], [-5.667, 6.456, 20.21]]}}, {"contact_face": "(001)", "contact_strains_percent": [0.1, -4.1], "area_angstrom2": 84.8, "formula": "Cd42Ni80S46V40", "electron_barrier_eV": -0.11, "hole_barrier_eV": 2.27, "interface_energy_J_per_m2": 1.13, "rough_electron_barriers_at_the_semiconductors_upper_and_lower_faces_from_the_field_in_its_middle_eV": [0.02, -0.23], "depth_of_the_deepest_atom_whose_bonding_differs_from_the_bulks_angstrom": 4.1, "k_mesh": [4, 2, 1], "largest_force_eV_per_angstrom": 0.099, "relaxation_settled": true, "thickest_mixed_layer_angstrom": 0.0, "contact_atoms": 120, "contact_atoms_over_3.6_angstrom_from_the_semiconductors": 81, "structure_from_the_learned_potential": {"lattice_angstrom": [[0.0, 6.778, 0.0], [-12.511, 0.0, 0.0], [5.468, 0.222, 41.123]], "species": ["Ni", "Ni", "Ni", "Ni", "Ni", "Ni", "Ni", "Ni", "Ni", "Ni", "V", "V", "V", "V", "V", "V", "V", "V", "V", "V", "Ni", "Ni", "Ni", "Ni", "Ni", "Ni", "Ni", "Ni", "Ni", "Ni", "S", "S", "S", "S", "S", "Cd", "Cd", "Cd", "Cd", "S", "S", "S", "Cd", "Cd", "Cd", "S", "Cd", "S", "Cd", "S", "Cd", "S", "Cd", "S", "Cd", "S", "Cd", "S", "Cd", "S", "Cd", "S", "Cd", "S", "Cd", "S", "Cd", "S", "Cd", "S", "Cd", "S", "Cd", "S", "Cd", "S", "Cd", "S", "Cd", "S", "Cd", "S", "Cd", "S", "Cd", "S", "Cd", "S", "Cd", "S", "Cd", "S", "S", "S", "Cd", "Cd", "S", "Cd", "Cd", "Cd", "Cd", "S", "S", "S", "S", "S", "S", "Cd", "Cd", "Cd", "Cd", "Cd", "Cd", "S", "S", "S", "S", "S", "Ni", "Ni", "Ni", "Ni", "Ni", "Ni", "Ni", "Ni", "Ni", "Ni", "V", "V", "V", "V", "V", "V", "V", "V", "V", "V", "Ni", "Ni", "Ni", "Ni", "Ni", "Ni", "Ni", "Ni", "Ni", "Ni", "Ni", "Ni", "Ni", "Ni", "Ni", "Ni", "Ni", "Ni", "Ni", "Ni", "V", "V", "V", "V", "V", "V", "V", "V", "V", "V", "Ni", "Ni", "Ni", "Ni", "Ni", "Ni", "Ni", "Ni", "Ni", "Ni", "Ni", "Ni", "Ni", "Ni", "Ni", "Ni", "Ni", "Ni", "Ni", "Ni", "V", "V", "V", "V", "V", "V", "V", "V", "V", "V", "Ni", "Ni", "Ni", "Ni", "Ni", "Ni", "Ni", "Ni", "Ni", "Ni"], "cartesian_positions_angstrom": [[-7.507, 6.532, -14.481], [-5.026, 6.531, -14.478], [-10.008, 3.11, -14.436], [-2.523, 3.11, -14.433], [-2.525, -0.217, -14.428], [-10.006, -0.217, -14.434], [-5.04, 3.154, -14.4], [-7.494, 3.152, -14.401], [-0.01, 3.08, -14.372], [-0.01, -0.188, -14.373], [-1.319, 4.848, -13.295], [-11.214, 4.849, -13.298], [-3.888, 4.858, -13.265], [-8.645, 4.858, -13.268], [-6.263, 1.389, -13.245], [-3.732, 1.423, -13.203], [-8.8, 1.422, -13.209], [-11.287, 1.422, -12.929], [-1.245, 1.422, -12.925], [-6.266, 5.01, -12.851], [-9.975, 3.3, -11.958], [-2.556, 3.299, -11.955], [-0.009, 3.455, -11.836], [-2.658, 6.333, -11.843], [-9.877, 6.336, -11.847], [-5.018, 2.977, -11.851], [-7.517, 2.97, -11.849], [-0.01, 6.165, -11.754], [-5.064, 0.404, -11.28], [-7.47, 0.401, -11.29], [-8.012, 5.012, -11.025], [-4.521, 5.013, -11.021], [-0.008, 1.434, -10.922], [-3.206, 1.51, -10.836], [-9.324, 1.512, -10.841], [-11.036, 4.765, -10.057], [-1.491, 4.763, -10.058], [-6.262, 2.245, -9.655], [-6.251, 6.42, -8.709], [-6.259, 4.024, -7.868], [-10.394, 4.163, -7.724], [-2.121, 4.164, -7.721], [-2.204, 6.613, -7.242], [-10.309, 6.611, -7.244], [-8.269, 3.255, -6.542], [-8.124, 0.726, -6.689], [-4.248, 3.254, -6.542], [-4.392, 0.723, -6.692], [-12.512, 3.393, -6.578], [-12.511, 0.831, -6.667], [-4.17, 0.003, -4.214], [-4.17, 4.226, -4.214], [-12.511, 0.003, -4.214], [-12.511, 4.226, -4.214], [-8.341, 0.003, -4.214], [-8.341, 4.226, -4.214], [-6.256, 3.392, -3.01], [-6.256, 0.837, -3.01], [-2.085, 3.392, -3.01], [-2.085, 0.837, -3.01], [-10.426, 3.392, -3.01], [-10.426, 0.837, -3.01], [-2.085, 0.003, -0.602], [-2.085, 4.226, -0.602], [-10.426, 0.003, -0.602], [-10.426, 4.226, -0.602], [-6.256, 0.003, -0.602], [-6.256, 4.226, -0.602], [-4.17, 3.392, 0.602], [-4.17, 0.837, 0.602], [-12.511, 3.392, 0.602], [-12.511, 0.837, 0.602], [-8.341, 3.392, 0.602], [-8.341, 0.837, 0.602], [-12.511, 0.003, 3.01], [-12.511, 4.226, 3.01], [-8.341, 0.003, 3.01], [-8.341, 4.226, 3.01], [-4.17, 0.003, 3.01], [-4.17, 4.226, 3.01], [-2.085, 3.392, 4.214], [-2.085, 0.837, 4.214], [-10.426, 3.392, 4.214], [-10.426, 0.837, 4.214], [-6.256, 3.392, 4.214], [-6.256, 0.837, 4.214], [-10.438, -0.064, 6.553], [-10.408, 4.176, 6.666], [-6.2, -0.042, 6.585], [-6.253, 4.179, 6.676], [-2.118, -0.046, 6.576], [-2.104, 4.18, 6.654], [-8.339, 0.826, 7.662], [-12.517, 0.807, 7.707], [-0.005, 3.353, 7.814], [-4.174, 3.335, 7.869], [-4.153, 0.78, 7.848], [-8.331, 3.363, 7.901], [-8.4, 6.67, 9.955], [-12.5, 6.683, 10.025], [-4.119, 6.647, 10.223], [-12.507, 4.154, 10.268], [-4.146, 4.115, 10.346], [-8.358, 4.152, 10.389], [-6.315, 0.786, 11.1], [-10.428, 0.78, 11.208], [-1.996, 0.716, 11.322], [-2.035, 3.246, 11.449], [-6.238, 3.286, 11.52], [-10.471, 3.3, 11.553], [-7.12, -0.032, 13.276], [-10.139, -0.051, 13.516], [-1.257, -0.027, 13.583], [-11.801, 3.357, 13.977], [-4.303, -0.024, 14.086], [-2.442, 3.372, 14.133], [-5.649, 3.362, 14.15], [-8.681, 3.341, 14.299], [-0.77, 4.692, 15.051], [-0.772, 2.034, 15.086], [-8.376, 5.384, 15.106], [-5.78, 5.35, 15.129], [-8.373, 1.329, 15.15], [-3.223, 5.164, 15.157], [-3.232, 1.582, 15.167], [-5.771, 1.391, 15.16], [-10.855, 4.963, 15.222], [-10.848, 1.774, 15.229], [-7.045, 3.365, 16.147], [-12.099, -0.019, 16.311], [-4.6, 3.372, 16.326], [-1.917, -0.019, 16.447], [-9.445, 3.365, 16.486], [-9.708, -0.027, 16.565], [-2.158, 3.369, 16.578], [-4.452, -0.023, 16.582], [-11.995, 3.368, 16.634], [-7.079, -0.026, 16.622], [-5.804, 5.005, 17.673], [-5.805, 1.728, 17.68], [-8.3, 5.034, 17.714], [-0.794, 5.057, 17.725], [-0.794, 1.68, 17.73], [-8.3, 1.697, 17.725], [-3.3, 1.678, 17.74], [-3.298, 5.059, 17.738], [-10.808, 5.055, 17.774], [-10.805, 1.678, 17.777], [-12.058, -0.021, 18.984], [-12.063, 3.368, 19.054], [-2.056, -0.02, 18.989], [-2.039, 3.368, 19.034], [-4.576, -0.022, 19.008], [-4.541, 3.369, 18.992], [-7.042, -0.024, 19.012], [-7.057, 3.369, 18.994], [-9.531, -0.024, 19.018], [-9.563, 3.368, 19.038], [-0.8, 5.073, 20.296], [-0.799, 1.66, 20.297], [-3.304, 5.064, 20.29], [-3.306, 1.67, 20.291], [-5.8, 5.046, 20.282], [-5.802, 1.686, 20.281], [-8.298, 5.053, 20.298], [-8.297, 1.678, 20.297], [-10.804, 5.07, 20.31], [-10.802, 1.662, 20.31], [-12.058, -0.023, 21.575], [-12.057, 3.368, 21.579], [-2.052, -0.022, 21.569], [-2.049, 3.368, 21.571], [-4.557, -0.022, 21.568], [-4.553, 3.366, 21.569], [-7.05, -0.024, 21.571], [-7.053, 3.368, 21.58], [-9.548, -0.023, 21.58], [-9.552, 3.367, 21.584], [-0.799, 5.058, 22.849], [-0.799, 1.677, 22.844], [-3.306, 5.06, 22.84], [-3.3, 1.674, 22.842], [-5.805, 5.064, 22.855], [-5.803, 1.668, 22.85], [-8.299, 5.066, 22.862], [-8.301, 1.667, 22.856], [-10.801, 5.062, 22.85], [-10.807, 1.672, 22.852], [-2.054, 3.375, 24.124], [-2.047, -0.029, 24.111], [-4.563, 3.359, 24.122], [-4.547, -0.017, 24.13], [-7.052, 3.356, 24.147], [-7.051, -0.016, 24.147], [-9.542, 3.359, 24.129], [-9.558, -0.017, 24.139], [-12.054, 3.375, 24.128], [-12.062, -0.03, 24.116], [-0.799, 5.047, 25.434], [-0.798, 1.689, 25.387], [-3.316, 5.048, 25.387], [-3.278, 1.684, 25.394], [-5.816, 5.057, 25.424], [-5.798, 1.669, 25.429], [-8.289, 5.058, 25.427], [-8.309, 1.669, 25.432], [-10.791, 5.049, 25.392], [-10.829, 1.683, 25.4]]}, "structure_relaxed_in_r2scan": {"lattice_angstrom": [[0.0, 6.778, 0.0], [-12.511, 0.0, 0.0], [5.463, 0.217, 41.146]], "species": ["Ni", "Ni", "Ni", "Ni", "Ni", "Ni", "Ni", "Ni", "Ni", "Ni", "V", "V", "V", "V", "V", "V", "V", "V", "V", "V", "Ni", "Ni", "Ni", "Ni", "Ni", "Ni", "Ni", "Ni", "Ni", "Ni", "S", "S", "S", "S", "S", "Cd", "Cd", "Cd", "Cd", "S", "S", "S", "Cd", "Cd", "Cd", "S", "Cd", "S", "Cd", "S", "Cd", "S", "Cd", "S", "Cd", "S", "Cd", "S", "Cd", "S", "Cd", "S", "Cd", "S", "Cd", "S", "Cd", "S", "Cd", "S", "Cd", "S", "Cd", "S", "Cd", "S", "Cd", "S", "Cd", "S", "Cd", "S", "Cd", "S", "Cd", "S", "Cd", "S", "Cd", "S", "Cd", "S", "S", "S", "Cd", "Cd", "S", "Cd", "Cd", "Cd", "Cd", "S", "S", "S", "S", "S", "S", "Cd", "Cd", "Cd", "Cd", "Cd", "Cd", "S", "S", "S", "S", "S", "Ni", "Ni", "Ni", "Ni", "Ni", "Ni", "Ni", "Ni", "Ni", "Ni", "V", "V", "V", "V", "V", "V", "V", "V", "V", "V", "Ni", "Ni", "Ni", "Ni", "Ni", "Ni", "Ni", "Ni", "Ni", "Ni", "Ni", "Ni", "Ni", "Ni", "Ni", "Ni", "Ni", "Ni", "Ni", "Ni", "V", "V", "V", "V", "V", "V", "V", "V", "V", "V", "Ni", "Ni", "Ni", "Ni", "Ni", "Ni", "Ni", "Ni", "Ni", "Ni", "Ni", "Ni", "Ni", "Ni", "Ni", "Ni", "Ni", "Ni", "Ni", "Ni", "V", "V", "V", "V", "V", "V", "V", "V", "V", "V", "Ni", "Ni", "Ni", "Ni", "Ni", "Ni", "Ni", "Ni", "Ni", "Ni"], "cartesian_positions_angstrom": [[-7.504, 6.525, -14.495], [-5.026, 6.524, -14.493], [-10.001, 3.129, -14.445], [-2.528, 3.129, -14.441], [-2.53, -0.219, -14.438], [-9.998, -0.22, -14.443], [-5.034, 3.167, -14.408], [-7.496, 3.166, -14.41], [-0.008, 3.088, -14.366], [-0.007, -0.182, -14.367], [-1.305, 4.86, -13.28], [-11.224, 4.861, -13.282], [-3.882, 4.884, -13.264], [-8.647, 4.884, -13.267], [-6.263, 1.392, -13.257], [-3.753, 1.422, -13.237], [-8.776, 1.422, -13.242], [-11.275, 1.425, -12.936], [-1.254, 1.426, -12.934], [-6.264, 4.992, -12.862], [-9.958, 3.285, -11.973], [-2.571, 3.285, -11.969], [-0.008, 3.457, -11.83], [-2.642, 6.371, -11.861], [-9.887, 6.372, -11.865], [-5.002, 2.966, -11.861], [-7.528, 2.963, -11.862], [-0.008, 6.173, -11.743], [-5.056, 0.349, -11.327], [-7.475, 0.347, -11.335], [-8.054, 4.98, -11.011], [-4.473, 4.982, -11.008], [-0.007, 1.44, -10.939], [-3.256, 1.532, -10.809], [-9.27, 1.533, -10.813], [-11.026, 4.756, -10.09], [-1.499, 4.756, -10.088], [-6.264, 2.199, -9.699], [-6.258, 6.403, -8.761], [-6.258, 4.001, -7.9], [-10.4, 4.196, -7.711], [-2.115, 4.196, -7.708], [-2.201, 6.657, -7.294], [-10.313, 6.656, -7.296], [-8.271, 3.264, -6.58], [-8.143, 0.736, -6.644], [-4.245, 3.264, -6.58], [-4.372, 0.736, -6.644], [-12.512, 3.408, -6.602], [-12.512, 0.856, -6.635], [-4.17, 0.003, -4.214], [-4.17, 4.226, -4.214], [-12.511, 0.003, -4.214], [-12.511, 4.226, -4.214], [-8.341, 0.003, -4.214], [-8.341, 4.226, -4.214], [-6.256, 3.392, -3.01], [-6.256, 0.837, -3.01], [-2.085, 3.392, -3.01], [-2.085, 0.837, -3.01], [-10.426, 3.392, -3.01], [-10.426, 0.837, -3.01], [-2.085, 0.003, -0.602], [-2.085, 4.226, -0.602], [-10.426, 0.003, -0.602], [-10.426, 4.226, -0.602], [-6.256, 0.003, -0.602], [-6.256, 4.226, -0.602], [-4.17, 3.392, 0.602], [-4.17, 0.837, 0.602], [-12.511, 3.392, 0.602], [-12.511, 0.837, 0.602], [-8.341, 3.392, 0.602], [-8.341, 0.837, 0.602], [-12.511, 0.003, 3.01], [-12.511, 4.226, 3.01], [-8.341, 0.003, 3.01], [-8.341, 4.226, 3.01], [-4.17, 0.003, 3.01], [-4.17, 4.226, 3.01], [-2.085, 3.392, 4.214], [-2.085, 0.837, 4.214], [-10.426, 3.392, 4.214], [-10.426, 0.837, 4.214], [-6.256, 3.392, 4.214], [-6.256, 0.837, 4.214], [-10.436, -0.073, 6.565], [-10.405, 4.17, 6.65], [-6.2, -0.051, 6.602], [-6.253, 4.174, 6.661], [-2.124, -0.052, 6.595], [-2.106, 4.176, 6.639], [-8.34, 0.82, 7.651], [-12.517, 0.804, 7.688], [-0.005, 3.349, 7.833], [-4.174, 3.327, 7.891], [-4.157, 0.774, 7.846], [-8.331, 3.358, 7.928], [-8.393, 6.67, 9.974], [-12.492, 6.674, 10.033], [-4.126, 6.647, 10.271], [-12.495, 4.147, 10.245], [-4.144, 4.115, 10.327], [-8.349, 4.153, 10.376], [-6.323, 0.796, 11.1], [-10.421, 0.773, 11.186], [-1.985, 0.721, 11.293], [-2.02, 3.268, 11.493], [-6.228, 3.308, 11.574], [-10.458, 3.305, 11.609], [-7.12, -0.026, 13.306], [-10.178, -0.032, 13.544], [-1.266, -0.014, 13.602], [-11.823, 3.369, 13.923], [-4.294, -0.022, 14.05], [-2.441, 3.378, 14.1], [-5.636, 3.368, 14.149], [-8.663, 3.349, 14.276], [-0.789, 4.724, 15.07], [-0.788, 2.027, 15.097], [-8.395, 5.385, 15.082], [-5.745, 5.345, 15.129], [-8.396, 1.347, 15.135], [-3.229, 5.158, 15.177], [-3.235, 1.594, 15.184], [-5.734, 1.402, 15.159], [-10.874, 4.955, 15.226], [-10.874, 1.801, 15.244], [-7.057, 3.369, 16.127], [-12.1, -0.021, 16.283], [-4.593, 3.376, 16.336], [-1.92, -0.018, 16.454], [-9.452, 3.369, 16.462], [-9.72, -0.027, 16.52], [-2.143, 3.372, 16.591], [-4.461, -0.021, 16.577], [-12.013, 3.373, 16.645], [-7.097, -0.026, 16.573], [-5.808, 5.025, 17.664], [-5.81, 1.713, 17.668], [-8.303, 5.044, 17.695], [-0.793, 5.076, 17.723], [-0.79, 1.663, 17.724], [-8.305, 1.689, 17.705], [-3.301, 1.675, 17.732], [-3.3, 5.066, 17.733], [-10.812, 5.066, 17.759], [-10.811, 1.67, 17.763], [-12.058, -0.021, 19.0], [-12.064, 3.369, 19.043], [-2.059, -0.019, 18.998], [-2.032, 3.369, 19.02], [-4.58, -0.02, 19.005], [-4.548, 3.37, 18.983], [-7.046, -0.023, 18.991], [-7.058, 3.37, 18.976], [-9.531, -0.022, 19.012], [-9.568, 3.368, 19.019], [-0.799, 5.076, 20.304], [-0.798, 1.66, 20.299], [-3.308, 5.066, 20.291], [-3.311, 1.672, 20.289], [-5.805, 5.05, 20.275], [-5.809, 1.686, 20.274], [-8.304, 5.056, 20.288], [-8.299, 1.679, 20.289], [-10.803, 5.07, 20.307], [-10.799, 1.666, 20.306], [-12.06, -0.019, 21.579], [-12.059, 3.367, 21.583], [-2.058, -0.019, 21.575], [-2.052, 3.367, 21.572], [-4.564, -0.019, 21.571], [-4.559, 3.366, 21.565], [-7.05, -0.024, 21.572], [-7.053, 3.369, 21.572], [-9.544, -0.02, 21.582], [-9.551, 3.366, 21.585], [-0.801, 5.058, 22.851], [-0.802, 1.679, 22.851], [-3.313, 5.059, 22.841], [-3.302, 1.677, 22.846], [-5.809, 5.063, 22.859], [-5.808, 1.67, 22.855], [-8.3, 5.066, 22.865], [-8.301, 1.667, 22.86], [-10.8, 5.063, 22.852], [-10.812, 1.673, 22.856], [-2.059, 3.379, 24.127], [-2.05, -0.03, 24.123], [-4.571, 3.363, 24.129], [-4.55, -0.015, 24.136], [-7.057, 3.355, 24.16], [-7.053, -0.015, 24.158], [-9.541, 3.363, 24.135], [-9.56, -0.015, 24.145], [-12.052, 3.379, 24.131], [-12.066, -0.029, 24.126], [-0.802, 5.042, 25.444], [-0.802, 1.695, 25.398], [-3.322, 5.047, 25.394], [-3.275, 1.691, 25.406], [-5.822, 5.061, 25.446], [-5.807, 1.668, 25.44], [-8.288, 5.062, 25.451], [-8.303, 1.668, 25.444], [-10.79, 5.048, 25.4], [-10.838, 1.69, 25.413]]}}, {"contact_face": "(001)", "contact_strains_percent": [1.2, -2.7], "area_angstrom2": 113.1, "formula": "Cd49Ni92S56V52", "electron_barrier_eV": -0.06, "hole_barrier_eV": 2.22, "interface_energy_J_per_m2": 1.14, "depth_of_the_deepest_atom_whose_bonding_differs_from_the_bulks_angstrom": 4.1, "k_mesh": [4, 2, 1], "largest_force_eV_per_angstrom": 0.11, "relaxation_settled": true, "thickest_mixed_layer_angstrom": 0.2, "contact_atoms": 144, "contact_atoms_over_3.6_angstrom_from_the_semiconductors": 92, "structure_from_the_learned_potential": {"lattice_angstrom": [[-8.341, 0.0, 0.0], [-4.17, -13.555, 0.0], [0.723, 0.364, 36.974]], "species": ["Ni", "Ni", "Ni", "Ni", "Ni", "Ni", "Ni", "Ni", "Ni", "Ni", "Ni", "Ni", "Ni", "V", "V", "V", "V", "V", "V", "V", "V", "V", "V", "V", "V", "V", "Ni", "Ni", "Ni", "Ni", "Ni", "Ni", "Ni", "Ni", "Ni", "Ni", "Ni", "Ni", "Ni", "S", "S", "S", "S", "S", "S", "Cd", "Cd", "S", "Cd", "S", "Cd", "Cd", "S", "S", "S", "S", "Cd", "Cd", "Cd", "Cd", "S", "Cd", "S", "Cd", "S", "Cd", "S", "Cd", "S", "Cd", "S", "Cd", "S", "Cd", "S", "Cd", "S", "Cd", "S", "Cd", "S", "Cd", "S", "Cd", "S", "Cd", "S", "Cd", "S", "Cd", "S", "Cd", "S", "Cd", "S", "Cd", "S", "Cd", "S", "Cd", "S", "Cd", "S", "Cd", "S", "Cd", "S", "Cd", "S", "Cd", "S", "Cd", "S", "Cd", "S", "Cd", "S", "Cd", "S", "Cd", "S", "Cd", "S", "Cd", "S", "S", "S", "Cd", "Cd", "S", "Cd", "Cd", "Cd", "Cd", "S", "S", "Cd", "Cd", "S", "S", "S", "Ni", "S", "S", "S", "V", "V", "V", "V", "V", "V", "V", "V", "V", "V", "V", "V", "V", "Ni", "Ni", "Ni", "Ni", "Ni", "Ni", "Ni", "Ni", "Ni", "Ni", "Ni", "Ni", "Ni", "Ni", "Ni", "Ni", "Ni", "Ni", "Ni", "Ni", "Ni", "Ni", "Ni", "Ni", "Ni", "Ni", "V", "V", "V", "V", "V", "V", "V", "V", "V", "V", "V", "V", "V", "Ni", "Ni", "Ni", "Ni", "Ni", "Ni", "Ni", "Ni", "Ni", "Ni", "Ni", "Ni", "Ni", "Ni", "Ni", "Ni", "Ni", "Ni", "Ni", "Ni", "Ni", "Ni", "Ni", "Ni", "Ni", "Ni", "V", "V", "V", "V", "V", "V", "V", "V", "V", "V", "V", "V", "V", "Ni", "Ni", "Ni", "Ni", "Ni", "Ni", "Ni", "Ni", "Ni", "Ni", "Ni", "Ni", "Ni"], "cartesian_positions_angstrom": [[-6.877, -9.645, -14.737], [-11.398, -11.747, -14.732], [-9.129, -10.699, -14.742], [-2.362, -7.597, -14.69], [-5.636, -1.291, -14.66], [-5.315, -12.808, -14.664], [-3.39, -0.28, -14.644], [-3.974, -4.463, -14.632], [-4.617, -8.606, -14.652], [-7.877, -2.336, -14.617], [-1.763, -3.386, -14.613], [-8.437, -6.567, -14.611], [-6.191, -5.543, -14.561], [-4.956, -10.714, -13.598], [-7.296, -11.748, -13.59], [-5.892, -3.376, -13.51], [-10.955, -9.68, -13.531], [-2.06, -5.545, -13.487], [-8.152, -4.47, -13.437], [-9.587, -12.759, -13.475], [-8.73, -8.637, -13.459], [-3.703, -2.306, -13.384], [-7.611, -0.243, -13.385], [-4.264, -6.59, -13.282], [-6.479, -7.615, -13.256], [-1.468, -1.309, -13.227], [-6.812, -9.85, -12.278], [-5.483, -12.538, -12.164], [-10.616, -7.671, -12.164], [-11.507, -11.574, -12.126], [-1.664, -3.584, -12.111], [-7.774, -2.468, -12.114], [-4.007, -4.426, -12.114], [-9.108, -10.776, -12.119], [-5.662, -1.2, -12.098], [-4.413, -8.994, -12.077], [-8.484, -6.517, -11.994], [-6.363, -5.339, -11.905], [-7.718, -13.404, -11.787], [-2.819, -1.89, -11.328], [-5.261, -7.183, -11.266], [-5.721, -3.278, -11.253], [-2.352, -5.594, -11.202], [-8.438, -8.774, -11.169], [-9.805, -12.728, -11.078], [-8.231, -0.477, -10.558], [-10.929, -9.668, -10.3], [-6.338, -12.662, -10.052], [-5.467, -10.292, -10.101], [-7.652, -5.613, -10.06], [-8.635, -3.274, -9.756], [-6.37, -6.764, -8.184], [-2.012, -2.762, -7.838], [-6.289, -2.638, -7.878], [-10.403, -9.387, -7.846], [-6.183, -9.3, -7.887], [-2.08, -0.279, -7.747], [-10.475, -6.917, -7.397], [-6.234, -0.27, -7.295], [-4.167, -10.139, -6.59], [-4.202, -12.718, -6.65], [-8.243, -10.145, -6.646], [-8.278, -12.723, -6.642], [-8.277, -3.464, -6.518], [-8.326, -6.01, -6.599], [-4.204, -3.436, -6.649], [-4.331, -6.004, -6.715], [-8.341, -6.774, -4.214], [-8.341, -9.329, -4.214], [-4.17, -6.774, -4.214], [-4.17, -9.329, -4.214], [-8.341, -13.552, -4.214], [-4.17, -2.551, -4.214], [-4.17, -13.552, -4.214], [-8.341, -2.551, -4.214], [-10.426, -10.163, -3.01], [-10.426, -12.718, -3.01], [-6.256, -10.163, -3.01], [-6.256, -12.718, -3.01], [-6.256, -3.386, -3.01], [-6.256, -5.94, -3.01], [-2.085, -3.386, -3.01], [-2.085, -5.94, -3.01], [-6.256, -6.774, -0.602], [-6.256, -9.329, -0.602], [-2.085, -6.774, -0.602], [-10.426, -9.329, -0.602], [-6.256, -13.552, -0.602], [-2.085, -2.551, -0.602], [-10.426, -13.552, -0.602], [-6.256, -2.551, -0.602], [-8.341, -10.163, 0.602], [-8.341, -12.718, 0.602], [-4.17, -10.163, 0.602], [-4.17, -12.718, 0.602], [-4.17, -3.386, 0.602], [-4.17, -5.94, 0.602], [-8.341, -3.386, 0.602], [-8.341, -5.94, 0.602], [-4.17, -6.774, 3.01], [-4.17, -9.329, 3.01], [-8.341, -6.774, 3.01], [-8.341, -9.329, 3.01], [-4.17, -13.552, 3.01], [-8.341, -2.551, 3.01], [-8.341, -13.552, 3.01], [-4.17, -2.551, 3.01], [-6.256, -10.163, 4.214], [-6.256, -12.718, 4.214], [-10.426, -10.163, 4.214], [-10.426, -12.718, 4.214], [-2.085, -3.386, 4.214], [-2.085, -5.94, 4.214], [-6.256, -3.386, 4.214], [-6.256, -5.94, 4.214], [-2.036, -6.835, 6.534], [-10.445, -9.391, 6.721], [-6.098, -6.816, 6.568], [-6.098, -9.356, 6.646], [-10.469, -13.64, 6.566], [-6.278, -2.618, 6.664], [-6.372, -13.681, 6.528], [-2.213, -2.655, 6.733], [-8.236, -10.29, 7.542], [-8.245, -5.984, 7.63], [-4.254, -12.81, 7.642], [-4.056, -5.908, 7.795], [-8.387, -3.45, 7.822], [-4.312, -3.361, 8.093], [-8.422, -12.792, 7.804], [-4.161, -10.328, 8.024], [-8.47, -7.196, 9.75], [-5.148, -13.613, 9.835], [-3.427, -6.816, 9.974], [-7.312, -9.795, 10.142], [-8.297, -2.445, 10.154], [-8.552, -12.453, 10.316], [-10.162, -9.311, 10.441], [-5.296, -3.396, 10.721], [-4.217, -10.392, 10.868], [-2.861, -1.818, 10.952], [-6.176, -11.496, 11.007], [-5.969, -7.03, 11.168], [-10.896, -13.485, 11.217], [-9.817, -5.059, 11.243], [-7.035, -2.167, 12.121], [-6.15, -9.27, 12.181], [-4.774, -1.192, 12.201], [-1.032, -2.931, 12.196], [-3.403, -3.904, 12.201], [-8.301, -10.397, 12.258], [-10.073, -7.174, 12.261], [-10.628, -11.36, 12.275], [-3.972, -8.286, 12.304], [-6.709, -13.518, 12.33], [-7.866, -6.119, 12.334], [-5.582, -5.032, 12.349], [-4.442, -12.442, 12.363], [-8.642, -12.488, 13.455], [-10.312, -9.291, 13.437], [-3.661, -6.114, 13.466], [-8.116, -8.252, 13.448], [-0.625, -0.996, 13.516], [-10.867, -13.559, 13.501], [-6.44, -11.388, 13.514], [-7.491, -4.06, 13.534], [-9.774, -5.041, 13.536], [-5.876, -7.194, 13.548], [-4.219, -10.336, 13.594], [-2.893, -2.022, 13.63], [-5.227, -3.026, 13.633], [-10.612, -11.419, 14.703], [-10.038, -7.179, 14.705], [-6.176, -9.288, 14.72], [-3.92, -8.222, 14.728], [-8.398, -10.358, 14.717], [-4.821, -0.962, 14.761], [-7.808, -6.155, 14.744], [-3.312, -4.082, 14.773], [-4.506, -12.461, 14.763], [-7.109, -2.006, 14.787], [-6.74, -13.479, 14.775], [-5.559, -5.116, 14.793], [-1.016, -3.038, 14.801], [-8.684, -12.433, 15.989], [-10.93, -13.488, 16.013], [-0.681, -0.97, 16.06], [-7.449, -4.081, 16.07], [-2.936, -2.009, 16.07], [-9.709, -5.116, 16.024], [-8.111, -8.258, 15.986], [-5.195, -3.036, 16.089], [-3.617, -6.161, 16.014], [-10.336, -9.3, 15.971], [-5.868, -7.216, 16.013], [-4.22, -10.336, 16.017], [-6.446, -11.375, 16.012], [-8.402, -10.342, 17.248], [-10.633, -11.396, 17.247], [-4.532, -12.438, 17.281], [-7.115, -2.002, 17.322], [-6.782, -13.475, 17.293], [-1.02, -3.049, 17.326], [-7.775, -6.164, 17.279], [-4.864, -0.955, 17.296], [-3.271, -4.093, 17.308], [-10.025, -7.203, 17.251], [-5.523, -5.132, 17.311], [-3.927, -8.243, 17.263], [-6.167, -9.289, 17.259], [-8.713, -12.43, 18.506], [-10.963, -13.474, 18.537], [-0.704, -0.962, 18.558], [-7.434, -4.091, 18.573], [-2.95, -2.006, 18.555], [-9.681, -5.132, 18.54], [-8.097, -8.244, 18.491], [-5.192, -3.049, 18.557], [-3.592, -6.17, 18.536], [-10.34, -9.292, 18.485], [-5.845, -7.205, 18.533], [-4.234, -10.339, 18.501], [-6.471, -11.388, 18.506], [-4.886, -0.959, 19.802], [-7.132, -1.998, 19.834], [-1.021, -3.039, 19.84], [-7.747, -6.173, 19.808], [-3.254, -4.094, 19.823], [-10.01, -7.21, 19.768], [-8.41, -10.334, 19.736], [-5.497, -5.14, 19.84], [-3.925, -8.243, 19.783], [-10.644, -11.39, 19.747], [-6.171, -9.284, 19.75], [-4.547, -12.439, 19.784], [-6.8, -13.482, 19.801], [-8.723, -12.424, 21.024], [-10.987, -13.469, 21.082], [-0.732, -0.958, 21.114], [-7.422, -4.095, 21.126], [-2.973, -2.006, 21.083], [-9.656, -5.132, 21.055], [-8.088, -8.247, 21.014], [-5.201, -3.058, 21.06], [-3.567, -6.172, 21.092], [-10.346, -9.295, 21.014], [-5.822, -7.204, 21.086], [-4.242, -10.337, 21.002], [-6.477, -11.386, 21.008]]}, "structure_relaxed_in_r2scan": {"lattice_angstrom": [[-8.341, 0.0, 0.0], [-4.17, -13.555, 0.0], [0.725, 0.357, 36.999]], "species": ["Ni", "Ni", "Ni", "Ni", "Ni", "Ni", "Ni", "Ni", "Ni", "Ni", "Ni", "Ni", "Ni", "V", "V", "V", "V", "V", "V", "V", "V", "V", "V", "V", "V", "V", "Ni", "Ni", "Ni", "Ni", "Ni", "Ni", "Ni", "Ni", "Ni", "Ni", "Ni", "Ni", "Ni", "S", "S", "S", "S", "S", "S", "Cd", "Cd", "S", "Cd", "S", "Cd", "Cd", "S", "S", "S", "S", "Cd", "Cd", "Cd", "Cd", "S", "Cd", "S", "Cd", "S", "Cd", "S", "Cd", "S", "Cd", "S", "Cd", "S", "Cd", "S", "Cd", "S", "Cd", "S", "Cd", "S", "Cd", "S", "Cd", "S", "Cd", "S", "Cd", "S", "Cd", "S", "Cd", "S", "Cd", "S", "Cd", "S", "Cd", "S", "Cd", "S", "Cd", "S", "Cd", "S", "Cd", "S", "Cd", "S", "Cd", "S", "Cd", "S", "Cd", "S", "Cd", "S", "Cd", "S", "Cd", "S", "Cd", "S", "Cd", "S", "S", "S", "Cd", "Cd", "S", "Cd", "Cd", "Cd", "Cd", "S", "S", "Cd", "Cd", "S", "S", "S", "Ni", "S", "S", "S", "V", "V", "V", "V", "V", "V", "V", "V", "V", "V", "V", "V", "V", "Ni", "Ni", "Ni", "Ni", "Ni", "Ni", "Ni", "Ni", "Ni", "Ni", "Ni", "Ni", "Ni", "Ni", "Ni", "Ni", "Ni", "Ni", "Ni", "Ni", "Ni", "Ni", "Ni", "Ni", "Ni", "Ni", "V", "V", "V", "V", "V", "V", "V", "V", "V", "V", "V", "V", "V", "Ni", "Ni", "Ni", "Ni", "Ni", "Ni", "Ni", "Ni", "Ni", "Ni", "Ni", "Ni", "Ni", "Ni", "Ni", "Ni", "Ni", "Ni", "Ni", "Ni", "Ni", "Ni", "Ni", "Ni", "Ni", "Ni", "V", "V", "V", "V", "V", "V", "V", "V", "V", "V", "V", "V", "V", "Ni", "Ni", "Ni", "Ni", "Ni", "Ni", "Ni", "Ni", "Ni", "Ni", "Ni", "Ni", "Ni"], "cartesian_positions_angstrom": [[-6.878, -9.625, -14.738], [-11.392, -11.754, -14.724], [-9.132, -10.688, -14.73], [-2.36, -7.595, -14.681], [-5.639, -1.292, -14.674], [-5.318, -12.798, -14.674], [-3.384, -0.26, -14.652], [-3.969, -4.455, -14.644], [-4.618, -8.595, -14.653], [-7.878, -2.343, -14.622], [-1.762, -3.387, -14.624], [-8.442, -6.569, -14.615], [-6.194, -5.533, -14.575], [-4.947, -10.704, -13.56], [-7.252, -11.706, -13.584], [-5.883, -3.387, -13.497], [-10.996, -9.688, -13.508], [-2.064, -5.526, -13.479], [-8.148, -4.474, -13.449], [-9.539, -12.773, -13.504], [-8.749, -8.634, -13.46], [-3.679, -2.291, -13.415], [-7.638, -0.249, -13.41], [-4.28, -6.578, -13.287], [-6.481, -7.588, -13.248], [-1.482, -1.293, -13.218], [-6.83, -9.807, -12.273], [-5.48, -12.538, -12.141], [-10.62, -7.656, -12.168], [-11.461, -11.641, -12.134], [-1.649, -3.587, -12.123], [-7.748, -2.435, -12.12], [-3.997, -4.4, -12.155], [-9.093, -10.797, -12.148], [-5.665, -1.166, -12.154], [-4.428, -8.956, -12.081], [-8.495, -6.492, -12.011], [-6.369, -5.307, -11.875], [-7.739, -13.372, -11.819], [-2.856, -1.897, -11.357], [-5.251, -7.141, -11.265], [-5.772, -3.243, -11.227], [-2.367, -5.568, -11.16], [-8.46, -8.788, -11.147], [-9.79, -12.729, -11.035], [-8.264, -0.491, -10.542], [-10.942, -9.681, -10.35], [-6.369, -12.702, -10.025], [-5.483, -10.336, -10.154], [-7.672, -5.636, -10.03], [-8.653, -3.291, -9.792], [-6.356, -6.788, -8.208], [-2.008, -2.775, -7.801], [-6.275, -2.636, -7.848], [-10.408, -9.37, -7.859], [-6.18, -9.321, -7.886], [-2.068, -0.281, -7.744], [-10.458, -6.88, -7.474], [-6.223, -0.247, -7.363], [-4.16, -10.132, -6.611], [-4.185, -12.708, -6.632], [-8.252, -10.143, -6.679], [-8.274, -12.72, -6.619], [-8.265, -3.468, -6.53], [-8.316, -6.015, -6.588], [-4.195, -3.458, -6.658], [-4.321, -6.021, -6.712], [-8.341, -6.774, -4.214], [-8.341, -9.329, -4.214], [-4.17, -6.774, -4.214], [-4.17, -9.329, -4.214], [-8.341, -13.552, -4.214], [-4.17, -2.551, -4.214], [-4.17, -13.552, -4.214], [-8.341, -2.551, -4.214], [-10.426, -10.163, -3.01], [-10.426, -12.718, -3.01], [-6.256, -10.163, -3.01], [-6.256, -12.718, -3.01], [-6.256, -3.386, -3.01], [-6.256, -5.94, -3.01], [-2.085, -3.386, -3.01], [-2.085, -5.94, -3.01], [-6.256, -6.774, -0.602], [-6.256, -9.329, -0.602], [-2.085, -6.774, -0.602], [-10.426, -9.329, -0.602], [-6.256, -13.552, -0.602], [-2.085, -2.551, -0.602], [-10.426, -13.552, -0.602], [-6.256, -2.551, -0.602], [-8.341, -10.163, 0.602], [-8.341, -12.718, 0.602], [-4.17, -10.163, 0.602], [-4.17, -12.718, 0.602], [-4.17, -3.386, 0.602], [-4.17, -5.94, 0.602], [-8.341, -3.386, 0.602], [-8.341, -5.94, 0.602], [-4.17, -6.774, 3.01], [-4.17, -9.329, 3.01], [-8.341, -6.774, 3.01], [-8.341, -9.329, 3.01], [-4.17, -13.552, 3.01], [-8.341, -2.551, 3.01], [-8.341, -13.552, 3.01], [-4.17, -2.551, 3.01], [-6.256, -10.163, 4.214], [-6.256, -12.718, 4.214], [-10.426, -10.163, 4.214], [-10.426, -12.718, 4.214], [-2.085, -3.386, 4.214], [-2.085, -5.94, 4.214], [-6.256, -3.386, 4.214], [-6.256, -5.94, 4.214], [-2.055, -6.827, 6.561], [-10.438, -9.381, 6.71], [-6.1, -6.796, 6.595], [-6.082, -9.334, 6.62], [-10.465, -13.648, 6.585], [-6.259, -2.618, 6.646], [-6.364, -13.684, 6.551], [-2.209, -2.655, 6.706], [-8.218, -10.267, 7.555], [-8.254, -5.97, 7.616], [-4.247, -12.781, 7.6], [-4.065, -5.868, 7.795], [-8.377, -3.43, 7.819], [-4.294, -3.289, 8.182], [-8.415, -12.778, 7.782], [-4.17, -10.301, 8.075], [-8.455, -7.206, 9.76], [-5.141, -13.593, 9.82], [-3.451, -6.804, 9.997], [-7.28, -9.819, 10.11], [-8.283, -2.438, 10.13], [-8.561, -12.457, 10.337], [-10.175, -9.334, 10.375], [-5.325, -3.374, 10.724], [-4.242, -10.398, 10.88], [-2.848, -1.854, 10.812], [-6.196, -11.534, 11.031], [-5.974, -7.012, 11.183], [-10.878, -13.477, 11.252], [-9.836, -5.05, 11.223], [-7.026, -2.173, 12.114], [-6.141, -9.286, 12.147], [-4.762, -1.25, 12.175], [-1.089, -2.911, 12.168], [-3.406, -3.864, 12.208], [-8.33, -10.334, 12.232], [-10.088, -7.187, 12.217], [-10.606, -11.341, 12.277], [-3.96, -8.297, 12.329], [-6.744, -13.602, 12.306], [-7.911, -6.163, 12.34], [-5.564, -5.016, 12.366], [-4.449, -12.421, 12.354], [-8.644, -12.492, 13.405], [-10.314, -9.276, 13.458], [-3.663, -6.101, 13.462], [-8.11, -8.261, 13.468], [-0.619, -1.004, 13.502], [-10.859, -13.564, 13.488], [-6.458, -11.408, 13.488], [-7.518, -4.048, 13.508], [-9.789, -5.036, 13.51], [-5.868, -7.188, 13.525], [-4.222, -10.344, 13.581], [-2.901, -2.007, 13.638], [-5.248, -3.04, 13.647], [-10.605, -11.426, 14.697], [-10.041, -7.167, 14.688], [-6.178, -9.296, 14.695], [-3.922, -8.22, 14.728], [-8.394, -10.367, 14.703], [-4.825, -0.96, 14.752], [-7.805, -6.158, 14.727], [-3.313, -4.077, 14.773], [-4.507, -12.464, 14.75], [-7.115, -2.006, 14.784], [-6.738, -13.474, 14.764], [-5.559, -5.129, 14.788], [-1.023, -3.036, 14.797], [-8.686, -12.443, 15.995], [-10.938, -13.485, 16.027], [-0.68, -0.973, 16.063], [-7.454, -4.077, 16.06], [-2.942, -2.005, 16.086], [-9.705, -5.115, 16.031], [-8.111, -8.256, 15.991], [-5.204, -3.036, 16.095], [-3.614, -6.158, 16.032], [-10.332, -9.298, 15.98], [-5.865, -7.224, 16.02], [-4.221, -10.34, 16.015], [-6.451, -11.376, 16.002], [-8.404, -10.344, 17.253], [-10.638, -11.393, 17.258], [-4.539, -12.436, 17.29], [-7.118, -2.003, 17.332], [-6.78, -13.472, 17.304], [-1.02, -3.048, 17.334], [-7.772, -6.166, 17.284], [-4.862, -0.955, 17.308], [-3.272, -4.093, 17.317], [-10.021, -7.204, 17.26], [-5.524, -5.132, 17.318], [-3.921, -8.246, 17.274], [-6.167, -9.293, 17.262], [-8.717, -12.425, 18.512], [-10.965, -13.47, 18.538], [-0.702, -0.96, 18.568], [-7.433, -4.094, 18.575], [-2.95, -2.006, 18.559], [-9.68, -5.135, 18.543], [-8.095, -8.25, 18.498], [-5.193, -3.051, 18.566], [-3.592, -6.174, 18.546], [-10.337, -9.295, 18.494], [-5.842, -7.211, 18.535], [-4.234, -10.338, 18.507], [-6.474, -11.382, 18.507], [-4.884, -0.957, 19.811], [-7.129, -2.003, 19.842], [-1.022, -3.042, 19.846], [-7.749, -6.177, 19.819], [-3.253, -4.093, 19.832], [-10.008, -7.214, 19.793], [-8.412, -10.332, 19.759], [-5.5, -5.139, 19.844], [-3.92, -8.25, 19.801], [-10.647, -11.386, 19.772], [-6.164, -9.288, 19.765], [-4.555, -12.433, 19.8], [-6.799, -13.477, 19.815], [-8.728, -12.424, 21.047], [-10.993, -13.472, 21.092], [-0.725, -0.964, 21.135], [-7.424, -4.098, 21.138], [-2.969, -2.001, 21.093], [-9.654, -5.136, 21.084], [-8.08, -8.25, 21.04], [-5.2, -3.061, 21.087], [-3.57, -6.171, 21.109], [-10.342, -9.3, 21.049], [-5.813, -7.2, 21.1], [-4.24, -10.337, 21.043], [-6.484, -11.375, 21.03]]}}], "notes_on_the_results": {"notes": ["in cells 1, 2, 3 and 4 the two interfaces together are rich in the semiconductor's anions, as the search could choose among a face's endings and add atoms; a real contact with fewer to draw on could have another barrier", "the chemical potentials given are in the middle of the range that the two crystals allow; the search could add or remove atoms at those, as if from a reservoir, and the interface energy includes what that gained; had the two crystals been their only source, with pure elements left over, the same cells would give about 1.5 J/m², or less if those elements reacted in turn", "at electron barriers under 0.18 eV the Fermi level is inside r²SCAN's own conduction band, whose electrons may hold the barrier up", "the calculated gap is 0.2 to 0.4 eV narrower than the measured one"]}, "run_times": ["structure search with the learned potential PET-MAD, 7 runs (116 to 249 atoms): 851 to 2,005 s each on 16 vCPUs (AMD EPYC, Intel Xeon).", "r²SCAN relaxation in our DFT code, 3 runs (116 to 208 atoms): 137 to 353 s each on 16 vCPUs (AMD EPYC).", "r²SCAN single point in our DFT code (116 atoms): 1,031 s on 16 vCPUs (Intel Xeon).", "r²SCAN single point in our DFT code, 3 runs (181 to 249 atoms): 149 to 319 s each on 60 vCPUs (AMD EPYC).", "r²SCAN relaxation in our DFT code (249 atoms): 732 s on 60 vCPUs (AMD EPYC)."]}